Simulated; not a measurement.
{"formula": "SnSi2Se6", "space_group": "C2/c", "property": "orbital make-up of the electronic states", "method": {"name": "r²SCAN+rVV10, with Löwdin's projections of the states", "program": "our DFT code", "known_error": "In our tests on 61 crystals, our DFT code and VASP agreed within 0.05 eV on a centre and 1 point on a share nine times in ten, but another choice of orbitals often changes a share by 10 to 60% of itself, and typically moves a centre by 0.1 eV, or by 0.3 for an early metal's d and 0.7 for a metal's p."}, "notes": ["Our DFT code projects the states on free atoms' orbitals, made orthogonal by Löwdin's method, and our own script averages over energy, so counts and shares are approximate.", "A shell's centre is the mean energy of the middle 80% of its filled states, over all its element's atoms, and its marks are the means around their 10% and 90% points. Its count includes its share of the bonds, so a formally empty shell has one too.", "Energies are from the valence-band top, and states are counted down to −17 eV. A shell may have gaps between its marks, so its centre is a mean and needn't be a level. Weight in a distant band can pull a mark far out, and the centre too.", "The shares of the highest filled and the lowest empty state are means over any states that are degenerate with them. Those within 0.3 eV can differ, since a flatter band nearby can outweigh that state.", "The rest of the states lies in shells that aren't named, such as most elements' outer s, or in no orbital, as between the atoms.", "These states are calculated without spin–orbit coupling, which would split Se 4p and Sn 5p.", "The remaining notes are on the crystal's structure and ground state.", "The gap in r²SCAN+rVV10 is typically 20 to 30% too narrow, by our tests."], "structure": {"cell": {"a": 13.314, "b": 13.393, "c": 6.089, "beta": 115.99}, "sites": [["Sn", "4e", 0, 0.2009, 0.25], ["Si", "8f", 0.2087, 0.4206, 0.3188], ["Se", "8f", 0.1092, 0.0817, 0.6097], ["Se", "8f", 0.1299, 0.2811, 0.094], ["Se", "8f", 0.1471, 0.4304, 0.6126]], "relaxed_in": "r²SCAN+rVV10", "starting_structure": "a calculated one from the Alexandria database"}, "values": {"filled_shells": {"Sn 5s": {"electrons_per_atom": 1.3, "centre_eV": -7.92, "lower_mark_eV": -13.4, "upper_mark_eV": -4.7}, "Sn 5p": {"electrons_per_atom": 2.0, "centre_eV": null, "lower_mark_eV": null, "upper_mark_eV": -1.7}, "Si 3p": {"electrons_per_atom": 2.3, "centre_eV": null, "lower_mark_eV": null, "upper_mark_eV": -2.2}, "Se 4p": {"electrons_per_atom": 4.4, "centre_eV": -2.36, "lower_mark_eV": -5.9, "upper_mark_eV": -0.5}}, "shares_within_0.3_eV_of_the_valence_band_top_percent": {"Se 4p": 95, "Si 3p": 1, "Sn 5p": 1, "the rest": 3}, "shares_within_0.3_eV_of_the_conduction_band_bottom_percent": {"Se 4p": 54, "Sn 5s": 27, "Si 3p": 9, "Sn 5p": 1, "the rest": 9}, "shares_of_the_highest_filled_state_percent": {"Se 4p": 96, "Si 3p": 1, "the rest": 3}, "shares_of_the_lowest_empty_state_percent": {"Se 4p": 57, "Sn 5s": 28, "Si 3p": 5, "the rest": 9}}, "ground_state": {"method": "r²SCAN+rVV10", "program": "our DFT code", "energy_above_hull_meV_per_atom": 62, "magnetic_order": "none"}, "notes_on_the_results": {"notes": ["Part of Sn 5p lies far down, among the s bands, which pull its lower mark down to −13.0 eV, and can pull its centre too, which comes out at −4.91 eV, so neither is given as a value.", "Part of Si 3p lies far down, among the s bands, which pull its lower mark down to −13.1 eV, and can pull its centre too, which comes out at −5.91 eV, so neither is given as a value."]}, "run_times": {"this_property": ["Our DFT code, r²SCAN+rVV10 single point with density of states (18 atoms, 45 k-points, 490-point k-mesh for the density of states): 63 s on 16 vCPUs (AMD EPYC)."]}}